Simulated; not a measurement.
{"formula": "ThRu2Ge2", "space_group": "I4/mmm", "property": "plasma frequency and Fermi velocity", "method": {"name": "r²SCAN", "program": "The DFT code and BoltzTraP2 26.3.1", "known_error": "In our tests on 28 metals, its plasma frequencies missed the measured ones by 13% in the median and were mostly too high, most of all in the magnets Fe and FeSn, at 1.7 and 2.6 times the measured."}, "notes": ["BoltzTraP2 interpolated the bands from 210 irreducible k-points. The sums over the Fermi surface are at 300 K, without spin–orbit coupling. The plasma frequency is Drude's, unscreened. All electrons are taken to have one mean free path λ, which isn't calculated. Correlations that make electrons heavier are left out."], "structure": {"cell": {"a": 4.287, "c": 9.921}, "sites": [["Th", "2a", 0, 0, 0], ["Ru", "4d", 0, 0.5, 0.25], ["Ge", "4e", 0, 0, 0.3684]], "relaxed_in": "r²SCAN", "starting_structure": "a calculated one from the Materials Project"}, "values": {"plasma_frequency_eV": 4.34, "rms_fermi_velocity_1e5_m_per_s": 5.42, "resistivity_times_mean_free_path_1e-16_ohm_m2": 15.2, "lowest_plasma_frequency_eV": 3.34, "highest_plasma_frequency_eV": 5.84, "resistivity_times_mean_free_path_along_best_axis_1e-16_ohm_m2": 9.1, "resistivity_times_mean_free_path_along_worst_axis_1e-16_ohm_m2": 22.8}, "ground_state": {"method": "r²SCAN", "program": "dft", "energy_above_hull_meV_per_atom": 0, "magnetic_order": "none"}, "notes_on_the_results": {"notes": ["The plasma frequency is 3.34 eV in the ab plane and 5.84 along c, with a root mean square of 4.34. On their own k-mesh, these sums have 0.45 states per eV and atom at the Fermi level.", "The resistivity times λ is 22.8 × 10⁻¹⁶ Ω m² in the ab plane and 9.10 along c, with a harmonic mean of 15.2."]}, "run_times": {"this_property": ["r²SCAN single point with band energies, 3 runs (5 atoms, 512 k-points): from 11 s (bands at 89 k-points) to 20 s (bands at 320 k-points) on 4 vCPUs (AMD EPYC), summing to 43 s.", "BoltzTraP2, band interpolation and Boltzmann transport, 2 runs (5 atoms, 5 bands): 4 s (89 irreducible k-points) and 4 s (210 irreducible k-points) on 4 vCPUs (AMD EPYC).", "Together these used 3.4 vCPU-minutes."]}}